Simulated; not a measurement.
{"formula": "K3CrS4", "space_group": "Fmm2", "property": "orbital make-up of the electronic states", "method": {"name": "r²SCAN+rVV10, with Löwdin's projections of the states", "program": "our DFT code", "known_error": "In our tests on 61 crystals, our DFT code and VASP agreed within 0.05 eV on a centre and 1 point on a share nine times in ten, but another choice of orbitals often changes a share by 10 to 60% of itself, and typically moves a centre by 0.1 eV, or by 0.3 for an early metal's d and 0.7 for a metal's p."}, "notes": ["Our DFT code projects the states on free atoms' orbitals, made orthogonal by Löwdin's method, and our own script averages over energy, so counts and shares are approximate.", "A shell's centre is the mean energy of the middle 80% of its filled states, over all its element's atoms, and its marks are the means around their 10% and 90% points. Its count includes its share of the bonds, so a formally empty shell has one too.", "Energies are from the Fermi level, and states are counted down to −17 eV. A shell may have gaps between its marks, so its centre is a mean and needn't be a level. Weight in a distant band can pull a mark far out, and the centre too.", "Densities of states are of both spins, and are converged to about 5%, except beside narrow peaks and in dips. Those at the Fermi level are averaged over about 0.1 eV, so beside a steep edge they take in its tail.", "The empty d shell of K isn't projected on, though those of Ca, Sr and Ba are. So the other atoms' figures take in part of that weight, and can read up to about a fifth higher than they would beside one of those three.", "The rest of the states lies in shells that aren't named, such as most elements' outer s, or in no orbital, as between the atoms. Most metals' empty p shells aren't projected on, so their neighbours' counts and shares take in part of that weight.", "The remaining notes are on the crystal's structure and ground state.", "Without a U, r²SCAN+rVV10 can turn an insulating sulfide or selenide with moments into a metal, as r²SCAN did GaV₄S₈ in our tests, though most such metals had no gap in HSE06 either.", "r²SCAN+rVV10 can give a metal moments that are too large, or that the real one lacks, and can choose the wrong order."], "values": {"filled_shells": {"K 3p": {"electrons_per_atom": 6.0, "centre_eV": -13.8, "lower_mark_eV": -14.0, "upper_mark_eV": -13.5}, "Cr 3d": {"electrons_per_atom": 4.9, "centre_eV": -3.12, "lower_mark_eV": null, "upper_mark_eV": -1.2}, "S 3p": {"electrons_per_atom": 4.8, "centre_eV": -2.45, "lower_mark_eV": -3.6, "upper_mark_eV": -1.2}}, "states_at_the_fermi_level_per_eV_per_atom": 0.59, "mean_states_per_eV_per_atom_in_ranges_from_the_fermi_level": {"−1.5 to 0 eV": 0.5, "−0.3 to 0 eV": 0.37, "0 to 0.3 eV": 0.4, "0 to 1.5 eV": 0.25}, "shares_at_the_fermi_level_percent": {"S 3p": 51, "Cr 3d": 44, "the rest": 5}, "states_at_the_fermi_level_per_eV_per_atom_of_its_element": {"Cr 3d": 2.09, "S 3p": 0.6}}, "structure": {"cell": {"a": 9.652, "b": 11.637, "c": 7.638}, "sites": [["K", "4a", 0, 0, 0], ["K", "8b", 0.25, 0.25, 0.0757], ["Cr", "4a", 0, 0, 0.4965], ["S", "8c", 0, 0.1545, 0.3418], ["S", "8d", 0.1765, 0, 0.6607]], "relaxed_in": "r²SCAN+rVV10", "starting_structure": "a calculated one, made by putting other elements into a structure from the Materials Project or the Crystallography Open Database and relaxing it with the learned potential PET-OMat"}, "ground_state": {"method": "r²SCAN+rVV10", "program": "our DFT code", "energy_above_hull_meV_per_atom": 87, "magnetic_order": "ferromagnetic"}, "notes_on_the_results": {"notes": ["Part of Cr 3d lies far down, among the s bands, which pull its lower mark down to −5.6 eV, so that isn't given as a value.", "Within 1.5 eV of the Fermi level the density of states, per eV and atom and averaged over about 0.1 eV, is highest (1.47) at −1.30 eV. It stays above half of that from −1.58 to −1.07 eV, which reaches beyond those 1.5 eV. Unaveraged, it is under 0.002, as in a gap or a very light band, from about +0.38 to +1.13 eV.", "The remaining notes are on the crystal's structure and ground state.", "The crystal's relaxation began in space group I-43m with 8 atoms in the primitive cell, and didn't keep that symmetry.", "Another structure of this formula, one from Alexandria in space group Pnma, lies 48 meV per atom below the crystal."]}, "run_times": {"this_property": ["Our DFT code, r²SCAN+rVV10 single point with density of states (16 atoms, 108 k-points, 726-point k-mesh for the density of states, spin-polarised): 6.4 min on 16 vCPUs (Intel Xeon)."]}}